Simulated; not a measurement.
{"formula": "Hf3Ni20B6", "space_group": "Fm-3m", "property": "relaxed structure and formation energy", "method": {"name": "r²SCAN", "program": "dft", "known_error": "On alloys and other crystals with few anions or none in our tests, it missed measured formation enthalpies by 0.05 eV per atom and volumes by 1.5% on average. Its competing phases and elements may have used one too. Put on one zero, their energies agreed within 0.13 meV per atom in nine of ten, but about one magnetic run in fifty ended in another state."}, "notes": ["A learned potential took the relaxation's first steps, and DFT finished it. No distortion of lower symmetry was looked for, except any that an order of spins or orbitals brings, so the crystal may be unstable against one.", "The values with spin–orbit coupling rest on a further run, with no atom moved. All the others leave it out.", "The hull is built from a list of measured and predicted phases of these elements, in the same method. Most of those were relaxed by a learned potential and then loosely by DFT, which in a few left the potential's cell as it was.", "In our tests the cohesive energies of 22 transition metals missed by 0.4 eV per atom on average, and a compound carries its elements' errors in proportion.", "The states at the Fermi level are averaged over about 0.1 eV.", "A label such as Hf1 counts that element's sites, in the structure's order.", "The formation energy is relative to hcp Hf, ferromagnetic fcc Ni and α-rhombohedral B.", "Our list of phases has no other structure of this formula, so none was compared."], "structure": {"cell": {"a": 10.573}, "sites": [["Hf", "4a", 0, 0, 0], ["Hf", "8c", 0.25, 0.25, 0.25], ["Ni", "32f", 0.386, 0.386, 0.386], ["Ni", "48h", 0, 0.1724, 0.1724], ["B", "24e", 0.2671, 0, 0]], "relaxed_in": "r²SCAN", "before_relaxation": {"source": "a calculated one from the Materials Project", "space_group": "Fm-3m", "cell": {"a": 10.654}, "sites": [["Hf", "4a", 0, 0, 0], ["Hf", "8c", 0.25, 0.25, 0.25], ["Ni", "32f", 0.3859, 0.3859, 0.3859], ["Ni", "48h", 0, 0.172, 0.172], ["B", "24e", 0.2665, 0, 0]]}}, "values": {"formation_energy_eV_per_atom": -0.444, "energy_above_hull_meV_per_atom": 0, "cohesive_energy_eV_per_atom": 5.59, "band_gap_eV": 0.0, "states_at_fermi_level_per_eV_per_atom": 0.65, "unenhanced_sommerfeld_coefficient_mJ_per_K2_per_mol_of_atoms": 1.52, "density_g_per_cm3": 9.97, "volume_Å3_per_atom": 10.19, "magnetic_order": "none", "formation_energy_with_spin_orbit_eV_per_atom": -0.446, "band_gap_with_spin_orbit_eV": 0.0, "states_at_fermi_level_with_spin_orbit_per_eV_per_atom": 0.64, "dimensions_of_bonding": 3, "is_polar": false, "nearest_neighbours_Å": {"Ni–B": 2.08, "Hf–Ni": 2.49}, "neighbours": {"Hf1": "12 Ni at 2.58 Å and 6 B at 2.82 Å", "Hf2": "16 Ni (4 at 2.49 and 12 at 2.89 Å)", "Ni1": "3 B at 2.12 Å, 9 Ni (3 at 2.41 and 6 at 2.63 Å) and 1 Hf at 2.49 Å", "Ni2": "2 B at 2.08 Å (148° apart), 9 Ni (1 at 2.32, 4 at 2.58 and 4 at 2.63 Å) and 3 Hf (1 at 2.58 and 2 at 2.89 Å)", "B": "8 Ni (4 at 2.08 and 4 at 2.12 Å) and 1 Hf at 2.82 Å"}, "lowest_mixture_of_other_formulas": [{"formula": "Hf2Ni21B6", "space_group": "Fm-3m", "share_of_atoms": 0.833, "formation_energy_eV_per_atom": -0.376, "structure_is_from": "the Materials Project"}, {"formula": "HfNi3", "space_group": "R-3m", "share_of_atoms": 0.115, "formation_energy_eV_per_atom": -0.498, "structure_is_from": "the Materials Project"}, {"formula": "HfB2", "space_group": "P6/mmm", "share_of_atoms": 0.052, "formation_energy_eV_per_atom": -1.07, "structure_is_from": "the Materials Project"}], "energy_above_that_mixture_meV_per_atom": -18}, "notes_on_the_results": {"notes": ["The relaxed crystal is itself among the listed phases, one from the Materials Project, and the Materials Project or the COD lists a sample in its space group.", "No lower state came from starting with parallel or opposed spins. The first, coarse run had moments, which died in the relaxation."]}, "run_times": {"relaxation_and_ground_state": ["The learned potential PET-OMat, first guess at the structure, which DFT may not use (29 atoms): 7 s on 4 vCPUs (AMD EPYC).", "r²SCAN single point, 6 runs (29 atoms): from 23 s (128 k-points, light settings) to 40 s (5×5×5 k-mesh, spin-polarised, light settings) on 4 vCPUs (AMD EPYC), summing to 3.3 min.", "r²SCAN single point, 7 runs: from 15 s (29 atoms, 7×7×7 k-mesh) to 76 s (58 atoms, 64 k-points, spin-polarised, light settings) on 16 vCPUs (AMD EPYC), summing to 5.1 min.", "r²SCAN relaxation, 2 runs (29 atoms, 5×5×5 k-mesh, spin-polarised, 5 steps): 24 to 30 s each on 16 vCPUs (AMD EPYC).", "r²SCAN single point with band energies (29 atoms, 6×6×6 k-mesh, bands at 47 k-points): 23 s on 16 vCPUs (AMD EPYC).", "r²SCAN single point with density of states (29 atoms, 4×4×4 k-mesh, 8×8×8 k-mesh for the density of states): 14 s on 16 vCPUs (AMD EPYC).", "r²SCAN+SOC single point with density of states (29 atoms, 4×4×4 k-mesh, 8×8×8 k-mesh for the density of states): 41 s on 16 vCPUs (AMD EPYC).", "Together these used 2.2 vCPU-hours."]}}